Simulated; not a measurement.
{"formula": "MnZn2", "space_group": "I4/mmm", "property": "electric field gradients and quadrupole couplings", "method": {"name": "r²SCAN", "program": "dft", "known_error": "In our tests on 74 crystals, none a known magnet or with a U, 83 quadrupole couplings lay typically 10% from the measured ones, but small ones can be far off, and in four salts with nearly degenerate d orbitals Fe's Mössbauer splittings were mostly 1.6 to 3 times too large."}, "notes": ["The gradients are for atoms at rest. Vzz is the tensor's principal value of largest size. A coupling is the size of eQVzz/h, for the isotope's tabulated quadrupole moment Q (Stone, IAEA, INDC(NDS)-0833, 2021).", "The gradients are those of the magnetic state, whose order, uneven filling of the orbitals or slight distortion can give a site a gradient or an asymmetry that the structure's symmetry forbids. Where it makes a site's atoms differ, the largest is given. An NQR line leaves out the hyperfine field of that order, which would split it.", "The remaining notes are on the crystal's structure and ground state.", "r²SCAN can give a metal moments that are too large, or that the real one lacks, and can choose the wrong order.", "r²SCAN's large moments on Mn made several metals' volumes over 5% too large in our tests."], "caution": "Some of these results are doubtful; see the notes after them.", "values": {"sites": {"Mn": {"Vzz_1e21_V_per_m2": 0.2, "asymmetry": 0.0, "Vzz_axis": "along c", "isotope": "55Mn", "quadrupole_coupling_size_MHz": 1.57, "highest_NQR_line_MHz": 0.472}, "Zn": {"Vzz_1e21_V_per_m2": -1.16, "asymmetry": 0.0, "isotope": "67Zn", "quadrupole_coupling_size_MHz": 3.41, "highest_NQR_line_MHz": 1.02}}}, "structure": {"cell": {"a": 2.78, "c": 11.033}, "sites": [["Mn", "2a", 0, 0, 0], ["Zn", "4e", 0, 0, 0.3318]], "relaxed_in": "r²SCAN", "starting_structure": "a calculated one from the Alexandria database"}, "ground_state": {"method": "r²SCAN", "program": "dft", "energy_above_hull_meV_per_atom": 27, "magnetic_order": "ferromagnetic", "kind_of_order_is_decided_in_this_method": false}, "notes_on_the_results": {"notes": ["At Mn, a coarser mesh of k-points changes the gradient by 7%.", "By Löwdin's projections, Mn's d orbitals hold 5.76 electrons, and dxy + dx²−y² − (dxz + dyz)/2 − dz² is −0.11, with z along the axis of Vzz. These counts move charge from anions to cations, so they compare only between sites with like neighbours, and to about 0.03 electron. A positive imbalance makes Vzz more positive, but uneven p orbitals, which aren't counted, often outweigh it.", "At Zn, a coarser mesh of k-points may change the gradient by up to a quarter, or by 0.04 × 10²¹ V/m² where it is small.", "The remaining notes are on the crystal's structure and ground state.", "Another structure of this formula, one built by analogy with a form of MnBe₂, in space group P6_3/mmc, lies 27 meV per atom below the crystal.", "The magnetic order is undecided, since the lowest states are too close to rank with confidence."]}, "run_times": {"this_property": ["r²SCAN single point with electric field gradients, 2 runs (3 atoms, spin-polarised): 26 s (24,696 k-points) and 36 s (9,000 k-points) on 16 vCPUs.", "r²SCAN single point (3 atoms, 6,272 k-points, spin-polarised): 75 s on 4 vCPUs (Intel Xeon).", "Together these used 22 vCPU-minutes."]}}